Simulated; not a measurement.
{"formula": "RhZnGa", "space_group": "Pmmm", "property": "orbital make-up of the electronic states", "method": {"name": "r²SCAN, with Löwdin's projections of the states", "program": "our DFT code", "known_error": "In our tests on 61 crystals, our DFT code and VASP agreed within 0.05 eV on a centre and 1 point on a share nine times in ten, but another choice of orbitals often changes a share by 10 to 60% of itself, and typically moves a centre by 0.1 eV, or by 0.3 for an early metal's d and 0.7 for a metal's p."}, "notes": ["Our DFT code projects the states on free atoms' orbitals, made orthogonal by Löwdin's method, and our own script averages over energy, so counts and shares are approximate.", "A shell's centre is the mean energy of the middle 80% of its filled states, over all its element's atoms, and its marks are the means around their 10% and 90% points. Its count includes its share of the bonds, so a formally empty shell has one too.", "In our tests against measurement (in arXiv:1505.05245 and arXiv:2007.11150), r²SCAN put the d states of Zn and Cd 1.6 to 3.2 eV too high.", "Energies are from the Fermi level, and states are counted down to −12 eV, or −17 for Zn 3d, Ga 4s and Ga 4p. A shell may have gaps between its marks, so its centre is a mean and needn't be a level. Weight in a distant band can pull a mark far out, and the centre too.", "Densities of states are of both spins, and are converged to about 5%, except beside narrow peaks and in dips. Those at the Fermi level are averaged over about 0.1 eV, so beside a steep edge they take in its tail.", "The rest of the states lies in shells that aren't named, such as most elements' outer s, or in no orbital, as between the atoms. Most metals' empty p shells aren't projected on, so their neighbours' counts and shares take in part of that weight."], "values": {"filled_shells": {"Rh 4d": {"electrons_per_atom": 8.6, "centre_eV": -2.98, "lower_mark_eV": -5.4, "upper_mark_eV": -1.3}, "Zn 3d": {"electrons_per_atom": 10.0, "centre_eV": -7.39, "lower_mark_eV": -7.7, "upper_mark_eV": -6.8}, "Ga 4s": {"electrons_per_atom": 1.2, "centre_eV": -7.05, "lower_mark_eV": -9.3, "upper_mark_eV": -3.2}, "Ga 4p": {"electrons_per_atom": 2.2, "centre_eV": -3.87, "lower_mark_eV": -7.5, "upper_mark_eV": -1.0}}, "states_at_the_fermi_level_per_eV_per_atom": 0.27, "mean_states_per_eV_per_atom_in_ranges_from_the_fermi_level": {"−1.5 to 0 eV": 0.38, "−0.3 to 0 eV": 0.28, "0 to 0.3 eV": 0.27, "0 to 1.5 eV": 0.35}, "shares_at_the_fermi_level_percent": {"Rh 4d": 40, "Ga 4p": 32, "Ga 4s": 3, "Zn 3d": 1, "the rest": 24}, "states_at_the_fermi_level_per_eV_per_atom_of_its_element": {"Rh 4d": 0.33, "Zn 3d": 0.01, "Ga 4s": 0.028, "Ga 4p": 0.26}}, "structure": {"cell": {"a": 2.798, "b": 4.147, "c": 4.307}, "sites": [["Rh", "1a", 0, 0, 0], ["Zn", "1d", 0.5, 0, 0.5], ["Ga", "1f", 0.5, 0.5, 0]], "relaxed_in": "r²SCAN", "starting_structure": "a calculated one from the Alexandria database"}, "ground_state": {"method": "r²SCAN", "program": "our DFT code", "energy_above_hull_meV_per_atom": 28, "magnetic_order": "none"}, "notes_on_the_results": {"notes": ["Within 1.5 eV of the Fermi level the density of states, per eV and atom and averaged over about 0.1 eV, is highest (0.64) at −1.45 eV. Within 1.5 eV of the Fermi level it is lowest (0.27) at +0.30 eV."]}, "run_times": {"this_property": ["Our DFT code, r²SCAN single point with density of states (3 atoms, 936 k-points, 5,520-point k-mesh for the density of states): 35 s on 4 vCPUs (Intel Xeon)."]}}